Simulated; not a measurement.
{"film": "amorphous InGaZnO₄ of low density (5.24 g/cm³)", "defect": "one added H", "method": "Plane-wave PAW DFT in VASP 6.6.1, with the potentials In_d, Ga_d_GW, Zn, O and H, at 450 eV, in a periodic amorphous cell of about 72 metal atoms, made self-consistent at the one k-point (¼, ¼, ¼). Each run begins with a rough one in PBEsol, which in a charged cell gives a BRMIX warning, as it starts from neutral atoms. Every run is a single point at a structure that r²SCAN relaxed in our DFT code, in a cell that a learned potential had quenched. A defect's structure is a minimum from a search about one site. It needn't be the lowest there, nor its charge the stable one. The cell has one defect for about 100 O, and a uniform background cancels any charge. Its O are matched to the perfect film's by the least movement, which also names any vacant site, and a distance from the defect is from the nearest of that site and its H. The O K edge is the absorption of X-rays by one O's 1s electron, in the dipole approximation, as the mean of three polarisations. The cell is made self-consistent, without spin, with a whole 1s electron or half of one taken from that O and from the cell, in the meta-GGA r²SCAN or LAK. With that density held, the empty levels are found at four special k-points. A line's energy is its level, plus the cost in total energy of the whole hole in the same functional, plus one constant for each method, which puts crystalline ZnO's highest peak at 537.6 eV, the median of seven published spectra, which span 1.1 eV. Lines are Gaussians, 1 eV wide at half height, and there are no vibrations or excitations of a second electron. Everything is for 528 to 548 eV. The edge is where the cross-section first reaches 0.25 Mb, the mean energy is weighted by it, and a peak is a maximum that stands out by 3% of the highest. An initial-state shift is the depth of r²SCAN's 1s level with no hole, less the mean in the perfect cell. For that, the levels of the half of the atoms that lie furthest from the defect are aligned with the perfect cell's. The O is the hydroxyl's, or at a vacancy the one within 4 Å whose level the vacancy changes most, up or down. It's compared with the O at the same site of the perfect film. A film's spectrum would be the mean over all its O. The initial-state shifts aren't corrected for the charged defect's periodic images or background. In, Ga and Zn count as bonded to O within 2.65, 2.35 and 2.5 Å, and to H within 2.45, 2.2 and 2.25, and H to O within 1.3.", "film's_making": "The film is modelled by 8 cubic, periodic and stoichiometric cells of 168 atoms, with no surface and no hydrogen of their own. A learned potential cooled each from a melt, at 10 K/ps from 1,900 to 700 K, in a swollen box that it then released, which left it less dense, with wider voids. r²SCAN relaxed the cells to zero pressure, though a cube keeps a shear stress of about 1 GPa, and aged them: it put a vacancy (neutral, and +2) or a proton at each O, or a hydride beside each metal atom, relaxed, undid that and relaxed again, and kept any form that was over 0.04 eV lower with no O–O or metal–metal bond. A wider search can still find lower ones. A sputtered or ALD film isn't made so, and its structure may differ.", "known_errors": "At three sites in r²SCAN with a whole hole, a 3×3×3 mesh in place of the four k-points changed the cross-section by 1% on average, and moved the edge and peaks by at most 0.1 eV, though a faint peak can come or go. No larger cell was tried, and no second code has repeated a spectrum.", "lab_check": "Six measured peaks of crystalline β-Ga₂O₃, In₂O₃ and Mg(OH)₂ were compared with our nearest ones. On the scale that we had fixed beforehand, from the highest peaks of ZnO and MgO, r²SCAN's with a whole hole were 1.0 eV off on average, or 30% of the peaks' spacing, which misses our bar of 15%. That matched different peaks of MgO, so after seeing the spectra we set the scale here on ZnO alone. On it the miss is 0.5 eV (15%) with a whole hole in either functional, which is no fresh test. Half a hole does as well on the oxides, but gives no separate first peak in the hydroxide. The heights weren't checked, and we found no measured spectrum of a film like these or of a defect.", "series": "O K edges: added H atoms in amorphous InGaZnO₄ of low density (5.24 g/cm³)", "cell": {"name": "cell 3, site 156", "atoms_with_no_defect": "In24 Ga24 Zn24 O96", "side_Å": 13.47, "film's_density_g/cm³": 5.24}, "charge": "+1", "hydrogen_is": "a hydroxyl", "atoms_within_4_Å_of_the_defect_or_described_below,_by_their_numbers_in_this_cell,_xyz_in_Å": "H 168: 0.00 0.00 0.00; O 73: -0.20 -0.91 0.24; Ga 31: 0.58 -1.37 1.89; O 90: -1.51 0.32 -1.93; In 10: -1.46 -1.63 -1.34; O 92: 2.34 -0.95 1.57; O 156: -0.35 -0.36 3.07; O 149: -1.33 2.83 -0.22; Zn 60: -2.55 1.64 -1.04; Zn 56: 2.98 -1.70 -0.13; O 122: 0.13 -2.93 -1.91; O 120: -2.50 1.52 1.97; O 154: 2.93 -1.31 -1.99; O 127: 0.16 -3.16 2.13; Ga 27: -2.12 0.20 3.18; O 167: -3.15 -2.25 -0.25; Ga 42: -1.33 1.00 -3.62", "about_this_form": ["This form is a minimum in r²SCAN, but not in HSE06. Relaxing it in HSE06 in our DFT code led to another structure, with a move of 0.6 Å. All values here, HSE06's included, are at r²SCAN's structure."], "O": "atom 73", "is": "a hydroxyl's O", "neighbours_(and_how_many_O_each_metal_has)": "Ga at 1.88 Å (4 O), In at 2.15 Å (5 O); H at 0.966 Å", "from_the_defect_Å": 0.97, "in_the_perfect_film": "Ga at 1.83 Å (4 O), In at 2.08 Å (5 O), Zn at 2.18 Å (4 O), In at 2.36 Å (6 O)", "moved_from_there_Å": 0.93, "initial-state_shift_in_r²SCAN_eV": 1.07, "of_which_the_change_from_the_perfect_film_eV": 1.29, "absorption_in_the_perfect_film": {"cross-section_in_Mb_at_every_0.5_eV_from_528_eV": {"r²SCAN, whole hole": "0.00 0.00 0.00 0.00 0.00 0.02 0.06 0.13 0.28 0.51 0.72 0.83 0.86 0.85 0.83 0.73 0.70 0.76 0.77 0.75 0.80 0.83 0.78 0.67 0.57 0.50 0.47 0.43 0.40 0.38 0.37 0.37 0.37 0.39 0.39 0.35 0.34 0.35 0.34 0.34 0.36", "r²SCAN, half a hole": "0.00 0.00 0.00 0.00 0.02 0.04 0.10 0.18 0.29 0.47 0.67 0.78 0.80 0.82 0.83 0.78 0.80 0.85 0.84 0.86 0.96 1.07 1.02 0.88 0.77 0.70 0.61 0.55 0.50 0.47 0.45 0.43 0.46 0.47 0.44 0.42 0.41 0.40 0.38 0.40 0.41", "LAK, whole hole": "0.00 0.00 0.00 0.00 0.01 0.03 0.07 0.16 0.34 0.56 0.74 0.82 0.84 0.83 0.76 0.70 0.72 0.72 0.68 0.68 0.74 0.77 0.74 0.62 0.53 0.50 0.47 0.42 0.39 0.37 0.38 0.37 0.38 0.39 0.37 0.34 0.33 0.33 0.32 0.34 0.37"}, "peaks_in_eV_(and_Mb)": {"r²SCAN, whole hole": "533.9 (0.86), 538.4 (0.83), 544.7 (0.40)", "r²SCAN, half a hole": "534.8 (0.83), 538.6 (1.08), 544.3 (0.47)", "LAK, whole hole": "533.9 (0.84), 536.2 (0.73), 538.5 (0.77)"}, "edge_eV": {"r²SCAN, whole hole": 531.92, "r²SCAN, half a hole": 531.83, "LAK, whole hole": 531.78}, "mean_energy_eV": {"r²SCAN, whole hole": 538.6, "r²SCAN, half a hole": 538.89, "LAK, whole hole": 538.54}}, "absorption_with_the_defect": {"cross-section_in_Mb_at_every_0.5_eV_from_528_eV": {"r²SCAN, whole hole": "0.00 0.00 0.00 0.00 0.00 0.00 0.00 0.00 0.00 0.01 0.04 0.12 0.37 0.78 1.15 1.41 1.36 0.99 0.87 1.01 1.06 0.93 0.79 0.63 0.55 0.60 0.67 0.66 0.57 0.53 0.52 0.47 0.46 0.47 0.46 0.47 0.49 0.52 0.55 0.50 0.42", "r²SCAN, half a hole": "0.00 0.00 0.00 0.00 0.00 0.00 0.00 0.00 0.00 0.02 0.05 0.10 0.18 0.26 0.39 0.62 0.85 1.06 1.08 1.04 1.15 1.21 1.12 0.88 0.75 0.78 0.91 0.91 0.82 0.76 0.67 0.60 0.58 0.56 0.57 0.55 0.56 0.64 0.66 0.63 0.54", "LAK, whole hole": "0.00 0.00 0.00 0.00 0.00 0.00 0.00 0.00 0.00 0.03 0.08 0.22 0.57 0.98 1.14 1.19 1.09 0.87 0.85 0.98 1.05 0.94 0.75 0.58 0.51 0.57 0.64 0.65 0.58 0.53 0.52 0.48 0.46 0.47 0.45 0.46 0.47 0.51 0.53 0.49 0.42"}, "peaks_in_eV_(and_Mb)": {"r²SCAN, whole hole": "535.7 (1.44), 537.8 (1.06), 541.2 (0.68), 546.9 (0.55)", "r²SCAN, half a hole": "536.7 (1.10), 538.5 (1.21), 541.2 (0.93), 546.9 (0.67)", "LAK, whole hole": "535.5 (1.19), 537.9 (1.05), 541.2 (0.66), 546.9 (0.54)"}, "edge_eV": {"r²SCAN, whole hole": 533.81, "r²SCAN, half a hole": 534.46, "LAK, whole hole": 533.57}, "mean_energy_eV": {"r²SCAN, whole hole": 539.69, "r²SCAN, half a hole": 540.62, "LAK, whole hole": 539.64}}, "change_from_the_perfect_film_eV": {"edge": {"r²SCAN, whole hole": 1.89, "r²SCAN, half a hole": 2.63, "LAK, whole hole": 1.79}, "mean energy": {"r²SCAN, whole hole": 1.09, "r²SCAN, half a hole": 1.73, "LAK, whole hole": 1.1}}, "run_times": ["r²SCAN ground state, with core levels and field gradients, in VASP, 2 runs (168 to 169 atoms): 925 to 1,100 s each on 16 vCPUs (Intel Xeon).", "r²SCAN single point with a core hole, and its absorption at that density, in VASP, 2 runs (168 to 169 atoms): 2,470 to 3,251 s each on 16 vCPUs (AMD EPYC, Intel Xeon).", "r²SCAN single point with half a core hole, and its absorption at that density, in VASP, 2 runs (168 to 169 atoms): 2,420 to 2,433 s each on 16 vCPUs (AMD EPYC).", "LAK single point with a core hole, and its absorption at that density, in VASP, 2 runs (168 to 169 atoms): 2,631 to 3,145 s each on 16 vCPUs (AMD EPYC).", "LAK ground state, with core levels and field gradients, in VASP, 2 runs (168 to 169 atoms): 799 to 991 s each on 16 vCPUs (AMD EPYC)."]}